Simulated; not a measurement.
{"formula": "ScPuO5", "space_group": "C2/c", "property": "relaxed structure and formation energy", "method": {"name": "r²SCAN+U (U = 1 eV on Pu)", "program": "dft", "known_error": "On 18 oxides and halides of Np and Pu in our tests, each left out of the fit of its elements' energies, it missed measured formation enthalpies by 0.04 eV per atom on average, but, partly against estimated enthalpies, it put some halides 0.05 to 0.27 too low."}, "notes": ["A learned potential took the relaxation's first steps, and DFT finished it. No distortion of lower symmetry was looked for, except any that an order of spins or orbitals brings, so the crystal may be unstable against one.", "The values with spin–orbit coupling rest on a further run, with no atom moved and the spins started along c. All the others leave it out.", "The hull is built from a list of measured and predicted phases of these elements, in the same method. Most of those were relaxed by a learned potential and then loosely by DFT, which in a few left the potential's cell as it was.", "The energies of the metals with a U, and of O₂, F₂ and Cl₂, each have a shift that is fitted to measured formation enthalpies.", "The density takes Pu's mass number as 244.", "A label such as O1 counts that element's sites, in the structure's order.", "The formation energy is relative to hcp Sc (ferromagnetic in r²SCAN, unlike the real metal; the moments lower that metal by about 40 meV per Sc atom), Pu's fitted energy and O₂'s fitted energy.", "Our list of phases has no other structure of this formula, so none was compared.", "The moments on plutonium are the spins alone, without the orbital moment, which opposes the spin and is usually as large or larger. The real moments on plutonium, and their order, may be quite different, or they may vanish.", "Plutonium has no stable isotope, so this crystal is radioactive.", "Its gap is called direct or indirect in the zone of the magnetic cell, which is twice as large as the crystal's primitive cell and folds its bands.", "The formation energy isn't corrected for spin–orbit coupling.", "In our tests on NpO₂ and PuO₂, the gap in r²SCAN+U was 0.9 to 1.4 eV too narrow (against the measured gaps in McCleskey et al., J. Appl. Phys. 113, 013515, 2013).", "With spin–orbit coupling a gap in r²SCAN+U is usually too narrow, so it needn't be nearer the real one than the gap without.", "r²SCAN+U can choose the wrong magnetic order, or give one to a crystal that really has none."], "caution": "Some of these results are doubtful; see the notes after them.", "structure": {"cell": {"a": 8.884, "b": 6.2, "c": 7.963, "beta": 117.31}, "sites": [["Sc", "4e", 0, 0.4674, 0.25], ["Pu", "4a", 0, 0, 0], ["O", "4e", 0, 0.1374, 0.25], ["O", "8f", 0.0161, 0.3046, 0.9495], ["O", "8f", 0.2353, 0.0228, 0.6276]], "relaxed_in": "r²SCAN+U (U = 1 eV on Pu)", "before_relaxation": {"source": "a calculated one from the Alexandria database", "space_group": "C2/c", "cell": {"a": 8.976, "b": 6.266, "c": 8.019, "beta": 117.06}, "sites": [["Sc", "4e", 0, 0.4674, 0.25], ["Pu", "4a", 0, 0, 0], ["O", "4e", 0, 0.1363, 0.25], ["O", "8f", 0.0131, 0.304, 0.947], ["O", "8f", 0.2371, 0.0197, 0.6259]]}}, "values": {"formation_energy_eV_per_atom": -2.765, "energy_above_hull_meV_per_atom": 193, "band_gap_eV": 1.79, "gap_is_direct": false, "least_direct_gap_eV": 1.89, "density_g_per_cm3": 6.29, "volume_Å3_per_atom": 13.92, "magnetic_order": "antiferromagnetic", "kind_of_order_is_decided_in_this_method": true, "net_moment_μB_per_formula_unit": 0.0, "band_gap_with_spin_orbit_eV": 1.46, "dimensions_of_bonding": 3, "is_polar": false, "nearest_neighbours_Å": {"Pu–O": 1.86, "Sc–O": 2.05}, "neighbours": {"Sc": "7 O (5 at 2.05 to 2.09 and 2 at 2.66 Å) [distorted ScO₇ pentagonal bipyramid]", "Pu": "6 O (2 at 1.86, 2 at 1.95 and 2 at 2.17 Å) [PuO₆ octahedron, uneven bonds, angles 81 to 99°]", "O1": "1 Sc at 2.05 Å and 2 Pu at 2.17 Å", "O2": "1 Pu at 1.95 Å and 2 Sc at 2.08 and 2.66 Å", "O3": "1 Pu at 1.86 Å and 1 Sc at 2.09 Å"}, "shortest_distances_of_other_pairs_Å": {"Sc–Pu": 3.52, "Pu–Pu": 3.98}, "lowest_mixture_of_other_formulas": [{"formula": "PuO2", "space_group": "Fm-3m", "share_of_atoms": 0.429, "formation_energy_eV_per_atom": -3.613, "structure_is_from": "the Materials Project"}, {"formula": "Sc2O3", "space_group": "Ia-3", "share_of_atoms": 0.357, "formation_energy_eV_per_atom": -3.946, "structure_is_from": "the Materials Project"}, {"formula": "O2", "share_of_atoms": 0.214}], "energy_above_that_mixture_meV_per_atom": 193}, "notes_on_the_results": {"notes": ["Through its 7 O, Sc shares edges with 2 Sc and 2 Pu, and corners with 4 Pu. Through its 6 O, Pu shares edges with 2 Sc, and corners with 4 Sc and 2 Pu (Pu–O–Pu 134°).", "Occupations of the f shells' natural orbitals, out of 1 for each spin, with U = 1 eV on Pu: Pu, majority 0.99, 0.57, 0.53, 0.35, 0.25, 0.24, 0.21 and minority 0.47, 0.39, 0.26, 0.22, 0.21, 0.20, 0.00. These 5f orbitals are found without spin–orbit coupling, which would mix them, so the real states are combinations of them.", "The electrons with a U may settle in several states, and this is the lowest that a search found in this cell."]}, "run_times": {"relaxation_and_ground_state": ["The learned potential PET-OMat, first guess at the structure, which DFT may not use (14 atoms): 6 s on 4 vCPUs (AMD EPYC).", "r²SCAN+U single point, 7 runs (14 atoms, 60 k-points): from 21 s (light settings) to 56 s (spin-polarised) on 4 vCPUs (Intel Xeon), summing to 4.1 min.", "r²SCAN+U single point, 14 runs (spin-polarised): from 10 s (14 atoms, 60 k-points, light settings) to 46 s (28 atoms, 126 k-points) on 16 vCPUs, summing to 5.6 min.", "r²SCAN+U search for the lowest filling of the orbitals, 2 runs (spin-polarised, light settings): 19 s (14 atoms, 15 k-points) and 50 s (28 atoms, 8 k-points) on 4 vCPUs (Intel Xeon).", "r²SCAN+U relaxation (14 atoms, 60 k-points, spin-polarised, 10 steps): 44 s on 16 vCPUs (AMD EPYC).", "r²SCAN+U single point with band energies, 4 runs (28 atoms, spin-polarised): from 52 s (24 k-points, bands at 14 k-points) to 3.3 min (126 k-points, bands at 108 k-points) on 16 vCPUs, summing to 7.7 min.", "r²SCAN+U+SOC single point with band energies (28 atoms, 24 k-points, bands at 14 k-points): 5.2 min on 16 vCPUs (Intel Xeon).", "r²SCAN+U+SOC single point with band energies (28 atoms, 24 k-points, with a search for the band edges over many further k-points): 38 min on 32 vCPUs (Intel Xeon).", "Together these used 26 vCPU-hours."]}}